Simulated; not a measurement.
{"formula": "La2Pd4CuAs3", "space_group": "P-4m2", "property": "electric field gradients and quadrupole couplings", "method": {"name": "r²SCAN", "program": "dft", "known_error": "In our tests on 74 crystals, 83 quadrupole couplings of various elements lay typically 10% from the measured ones, and within 25% four times in five, though small ones can be far off."}, "notes": ["The gradients are for atoms at rest. Vzz is the tensor's principal value of largest size. A coupling is the size of eQVzz/h, for the isotope's tabulated quadrupole moment Q (Stone, IAEA, INDC(NDS)-0833, 2021). A site's number counts its element's sites in the structure's order."], "caution": "Some of these results are doubtful; see the notes after them.", "values": {"sites": {"La": {"Vzz_1e21_V_per_m2": -0.43, "asymmetry": 0.5, "isotope": "139La", "quadrupole_coupling_size_MHz": 2.16, "highest_NQR_line_MHz": 0.452}, "Pd1": {"Vzz_1e21_V_per_m2": null}, "Pd2": {"Vzz_1e21_V_per_m2": null}, "Pd3": {"Vzz_1e21_V_per_m2": null}, "Cu": {"Vzz_1e21_V_per_m2": 3.38, "asymmetry": 0.0, "Vzz_axis": "along c", "isotope": "63Cu", "quadrupole_coupling_size_MHz": 18.0, "highest_NQR_line_MHz": 8.99}, "As1": {"Vzz_1e21_V_per_m2": -4.19, "asymmetry": 0.0, "isotope": "75As", "quadrupole_coupling_size_MHz": 31.5, "highest_NQR_line_MHz": 15.8}, "As2": {"Vzz_1e21_V_per_m2": -3.98, "asymmetry": 0.78, "isotope": "75As", "quadrupole_coupling_size_MHz": 30.0, "highest_NQR_line_MHz": 16.4}}}, "structure": {"cell": {"a": 4.375, "c": 10.013}, "sites": [["La", "2g", 0, 0.5, 0.2481], ["Pd", "1a", 0, 0, 0], ["Pd", "1b", 0.5, 0.5, 0], ["Pd", "2g", 0, 0.5, 0.6176], ["Cu", "1c", 0.5, 0.5, 0.5], ["As", "1d", 0, 0, 0.5], ["As", "2g", 0, 0.5, 0.8637]], "relaxed_in": "r²SCAN", "starting_structure": "a calculated one from the Alexandria database"}, "ground_state": {"method": "r²SCAN", "program": "dft", "energy_above_hull_meV_per_atom": 40, "magnetic_order": "none"}, "notes_on_the_results": {"notes": ["In 10²¹ V/m², Vzz comes out as +3.03 (asymmetry 0.00) at Pd1, +1.55 (asymmetry 0.00) at Pd2 and +6.52 (asymmetry 0.41) at Pd3. That isn't given as a value, since it's what is left of large parts that cancel, on which our codes have disagreed.", "By Löwdin's projections, Cu's d orbitals hold 9.79 electrons, and dxy + dx²−y² − (dxz + dyz)/2 − dz² is 0.00, with z along the axis of Vzz. These counts move charge from anions to cations, so they compare only between sites with like neighbours, and to about 0.03 electron. A positive imbalance makes Vzz more positive, but uneven p orbitals, which aren't counted, often outweigh it.", "At La, As1 and As2, a coarser mesh of k-points may change the gradient by up to a quarter, or by 0.04 × 10²¹ V/m² where it is small."]}, "run_times": {"this_property": ["r²SCAN single point with electric field gradients (10 atoms, 2,028 k-points): 39 s on 16 vCPUs (AMD EPYC).", "r²SCAN single point with electric field gradients (10 atoms, 968 k-points): 66 s on 4 vCPUs (AMD EPYC).", "r²SCAN single point (10 atoms, 486 k-points): 43 s on 4 vCPUs (AMD EPYC).", "Together these used 18 vCPU-minutes."]}}